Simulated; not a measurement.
{"formula": "LaY2PuS4", "space_group": "P2/m", "property": "electric field gradients and quadrupole couplings", "method": {"name": "r²SCAN", "program": "dft", "known_error": "In our tests on 74 crystals, none a known magnet or with a U, 83 quadrupole couplings lay typically 10% from the measured ones, but small ones can be far off, and in four salts with nearly degenerate d orbitals Fe's Mössbauer splittings were mostly 1.6 to 3 times too large."}, "notes": ["The gradients are for atoms at rest. Vzz is the tensor's principal value of largest size. A coupling is the size of eQVzz/h, for the isotope's tabulated quadrupole moment Q (Stone, IAEA, INDC(NDS)-0833, 2021). A site's number counts its element's sites in the structure's order.", "Spin–orbit coupling is left out, which can move the gradients at and beside Pu. In our tests it moved some heavy elements' by next to nothing, and Bi's in Bi₂Se₃ by over half.", "The gradients are those of the magnetic state, whose order, uneven filling of the orbitals or slight distortion can give a site a gradient or an asymmetry that the structure's symmetry forbids. Where it makes a site's atoms differ, the largest is given. An NQR line leaves out the hyperfine field of that order, which would split it.", "The remaining notes are on the crystal's structure and ground state.", "A partly filled 5f shell has several states in r²SCAN, and a calculation can end in one that is up to 0.1 eV per atom above the lowest, with another gap and another ranking of the magnetic orders. In our tests, r²SCAN's volumes for metals with moments on plutonium ran from 6% too small to 10% too large.", "The ground state's moments on plutonium are the spins alone, without the orbital moments that spin–orbit coupling brings. The real moments on plutonium, and their order, may be quite different, and in many such metals they vanish.", "DFT can miss strong correlation in the 5f bands of plutonium, so the real states at the Fermi level may be quite different.", "r²SCAN can give a metal moments that are too large, or that the real one lacks, and can choose the wrong order."], "values": {"sites": {"La": {"Vzz_1e21_V_per_m2": 1.66, "asymmetry": 0.78, "Vzz_axis": "along b", "isotope": "139La", "quadrupole_coupling_size_MHz": 8.28, "highest_NQR_line_MHz": 1.66}, "Y1": {"Vzz_1e21_V_per_m2": 0.45, "asymmetry": 0.63}, "Y2": {"Vzz_1e21_V_per_m2": 0.34, "asymmetry": 0.3}, "Pu": {"Vzz_1e21_V_per_m2": null}, "S1": {"Vzz_1e21_V_per_m2": -0.79, "asymmetry": 0.05, "isotope": "33S", "quadrupole_coupling_size_MHz": 1.32, "highest_NQR_line_MHz": 0.659}, "S2": {"Vzz_1e21_V_per_m2": 0.81, "asymmetry": 0.25, "isotope": "33S", "quadrupole_coupling_size_MHz": 1.37, "highest_NQR_line_MHz": 0.691}}}, "structure": {"cell": {"a": 6.89, "b": 3.975, "c": 6.983, "beta": 109.2}, "sites": [["La", "1a", 0, 0, 0], ["Y", "1f", 0, 0.5, 0.5], ["Y", "1g", 0.5, 0, 0.5], ["Pu", "1e", 0.5, 0.5, 0], ["S", "2m", 0.2504, 0, 0.7368], ["S", "2n", 0.2605, 0.5, 0.2671]], "relaxed_in": "r²SCAN", "starting_structure": "a calculated one from the Alexandria database"}, "ground_state": {"method": "r²SCAN", "program": "dft", "energy_above_hull_meV_per_atom": 5, "magnetic_order": "antiferromagnetic"}, "notes_on_the_results": {"notes": ["In 10²¹ V/m², Vzz comes out as −13.5 (asymmetry 0.46) at Pu. That isn't given as a value, since the f shell may be partly filled, and this calculation can't be relied on for which of its orbitals are filled.", "At Y1, Y2, S1 and S2, a coarser mesh of k-points may change the gradient by up to a quarter, or by 0.04 × 10²¹ V/m² where it is small."]}, "run_times": {"this_property": ["r²SCAN single point with electric field gradients, 2 runs (16 atoms, spin-polarised): 40 s (512 k-points) and 47 s (264 k-points) on 16 vCPUs."]}}